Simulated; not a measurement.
{"fragment": "AlH(CH3)I", "formula": "AlCH4I", "face": "Al₃Ti(110)", "about": "Part of a network of reactions for the thermal atomic layer deposition of Al3Ti on itself. The slab was cut from the crystal at rev-vdW-DF2's lattice (a = 3.833, c = 8.610 Å), and is 8.1 Å thick, with its lowest 57% of atoms held and Al outermost. In rev-vdW-DF2 it had the lowest surface energy of 23 endings of 9 low-index faces that aren't polar, each in its smallest cell, at chemical potentials midway between those of the film's equilibria with its two neighbouring solids. In rev-vdW-DF2's tests of this slab with Cl, CO and an adatom, a finer k-mesh than the energies' moved an energy of adsorption by up to 0.03 eV (1.9%), a wider cell (where the site was the same) by 0.007 eV (0.5%), and more held layers by 0.07 eV (4.5%), where the percentages are of those energies' mean size.", "method": "Plane-wave PAW DFT. rev-vdW-DF2 made the structures and vibrations, from starts that learned potentials proposed, and r²SCAN+rVV10, optB88-vdW and RPBE are single points on those structures. optB88-vdW is close kin to rev-vdW-DF2, so their agreement shows little, and RPBE has no dispersion, so it binds large fragments too weakly. A star marks what is adsorbed. Each fragment is alone in its cell on a clean face, where a film that grows is crowded and rough. Energies are electronic, with no zero-point energy unless they say so. The slab is Al66Ti18, with its lowest 48 atoms held, in a cell of 1.40 nm² by 25 Å, with a dipole correction. Its k-mesh is 2×2 shifted for structures and 3×3 shifted for energies, which are extrapolated from a Gaussian smearing of 0.2 eV. Each energy had a search for lower electronic states. rev-vdW-DF2's also tested for a magnet, and the other methods have spin only where it found one. Free molecules and solids were relaxed in rev-vdW-DF2 too, in cells and meshes of their own, and each method has one cutoff for them and the slab. Atoms count as bonded within 1.22 times the sum of their covalent radii plus 0.1 Å, and hollows of different stacking aren't told apart. Wavenumbers are with the slab held still, so by the reduced mass the stretch of a bond to one of its atoms is too low, by up to about half where that atom is much the lighter.", "search": "The learned potential PET-MAD relaxed 112 starts, which were made by docking it at random sites. It then tried 64 changes to the lowest. Another learned potential relaxed 144 more starts. DFT relaxed 5 of the proposed structures.", "known_errors": ["Against 9 binding energies of H, O and small molecules on Ru, Rh and Ir, derived from measurements, the mean absolute error was 0.33 eV (29% of the mean size) in rev-vdW-DF2, 0.49 (43%) in r²SCAN+rVV10, 0.33 (29%) in optB88-vdW and 0.29 (25%) in RPBE. In rev-vdW-DF2, all of them were too strong. RPBE's error is mostly that of NH₃ and two alkanes, which it binds too weakly or not at all. In rev-vdW-DF2, 7 differences between them of over 0.2 eV (0.61 on average) were 25% off, and 100% had the right sign. So rev-vdW-DF2 missed our pass mark (0.2 eV and 25%, with differences under 50% off and 85% right in sign). Trends between faces are barely tested. No measured case had a halogen, a precursor or a large ligand, or was on Mo or a compound.", "In all 26 whole reactions that were checked against tabulated enthalpies (of metal halides, carbonyls and RuO₄), all four methods put the way from the gaseous precursor to the film too far uphill, by a mean 1.6 to 1.9 eV a molecule (47% to 57% of the mean size). Their spread doesn't show this error, and how it's shared among the steps is unknown.", "A random 75 early fragments were searched again, about three times as hard and from another seed. In rev-vdW-DF2 that found a state over 0.1 eV lower (3% of a mean formation energy) in 6 of them, by at most 0.8 eV. The larger ones among them had had about 50 to 65 starts on PET-MAD, where later ones have 112."], "first_starts_that_became_something_else_on_PET-MAD": {"AlH(CH3)* + I*": 17, "Al(CH3)I* + H*": 8, "Al(CH3)* + H* + I*": 1}, "adsorption_energy_eV": {"reaction": "AlH(CH3)I(g) → AlH(CH3)I*", "rev-vdW-DF2": -1.93, "r²SCAN+rVV10": -2.1, "optB88-vdW": -1.89, "RPBE": -1.21, "range": "0.89 eV, 50% of their mean size (0.21 eV without RPBE)", "signs": "agree"}, "formation_energy_eV": {"reaction": "Al(solid) + CH4(g) + HI(g) → AlH(CH3)I* + 0.5 H2(g)", "rev-vdW-DF2": -1.83, "r²SCAN+rVV10": -1.94, "optB88-vdW": -1.99, "RPBE": -1.11, "range": "0.88 eV, 51% of their mean size (0.16 eV without RPBE)", "signs": "agree"}, "desorption": {"about": "Whole, by detailed balance with an ideal gas, assuming that every collision sticks with no barrier, on 15 sites a nm². It may react sooner. The adsorbate's atoms vibrate harmonically on a rigid slab, with imaginary modes and those under 50 cm⁻¹ raised to that, which understates the entropy of what is loosely bound.", "°C": [200, 300, 400], "rev-vdW-DF2_zero_point_change_on_adsorbing_eV": 0.02, "free_energy_of_adsorption_at_10_Pa_eV": {"rev-vdW-DF2": [-0.58, -0.31, -0.05], "r²SCAN+rVV10": [-0.75, -0.48, -0.21], "optB88-vdW": [-0.54, -0.27, -0.01], "RPBE": [0.14, 0.41, 0.67]}, "log10_rate_constant_per_s": {"rev-vdW-DF2": [-2.4, 1.0, 3.4], "r²SCAN+rVV10": [-4.2, -0.5, 2.1], "optB88-vdW": [-2.0, 1.3, 3.7], "RPBE": [5.2, 7.3, 8.8], "range": [9.4, 7.8, 6.7], "range_without_RPBE": [2.2, 1.8, 1.6]}}, "in_rev-vdW-DF2": {"bonded": "Al to 4 Al and 1 Ti; H to 1 Al; I to 1 Al", "bonds_to_the_slab_Å": {"Al1–Al(s)": [2.69, 2.94, 2.97, 3.17], "Al1–Ti(s)": [2.77], "H6–Al(s)": [1.73], "I7–Al(s)": [2.77]}, "own_bonds_Å": {"Al1–C2": 1.98, "C2–H3": 1.1, "C2–H4": 1.1, "C2–H5": 1.1, "Al1–H6": 1.83, "Al1–I7": 2.88}, "bader_charge_e": -0.98, "bader_charges_e": {"Al1": 1.29, "C2": -0.7, "H3": 0.01, "H4": -0.01, "H5": -0.02, "H6": -0.85, "I7": -0.7}, "work_function_eV": {"clean": 4.3, "with_it": 4.53}, "d_band_centre_of_the_bonded_atoms_when_clean_eV": 1.23, "largest_move_of_a_slab_atom_Å": 0.15, "wavenumbers_cm-1": "6 36 48 89 100 141 151 183 220 514 600 633 645 1028 1168 1324 1389 1391 2919 2989 3011", "poses_and_their_eV_above_it_on_the_structures_mesh": [["Al to 4 Al and 1 Ti; H to 1 Al; I to 1 Al", 0.0], ["Al to 3 Al and 1 Ti; H to 1 Al; I to 1 Al", 0.04], ["Al to 3 Al and 1 Ti; H to 1 Ti; I to 2 Al", 0.19]], "structure_Å": "Al1 0.00 0.00 1.47; C2 -1.25 0.15 2.99; H3 -0.71 0.39 3.92; H4 -1.78 -0.81 3.15; H5 -2.02 0.92 2.83; H6 1.16 1.39 1.77; I7 1.77 -1.88 2.75; Ti(s) -0.17 -0.20 -1.29; Al(s) -1.53 -2.33 -0.04; Al(s) 1.25 1.98 0.14; Al(s) 1.21 -2.33 0.07; Al(s) -1.54 1.97 -0.08"}, "run_times": ["a search for a fragment's poses with the learned potential PET-MAD (91 atoms): 407 s on 16 vCPUs (AMD EPYC).", "relaxations with a learned potential, and not DFT (91 atoms): 22 s on one shared H100.", "rev-vdW-DF2 relaxation of a slab, 6 runs (84 to 91 atoms): 22 to 274 s each on 16 vCPUs (AMD EPYC, Intel Xeon).", "rev-vdW-DF2 single point on a slab, with a search for lower electronic states, 4 runs (84 to 91 atoms): 16 to 513 s each on 16 vCPUs (AMD EPYC, Intel Xeon).", "r²SCAN+rVV10 single point on a slab, with a search for lower electronic states, 2 runs (84 to 91 atoms): 87 to 120 s each on 16 vCPUs (AMD EPYC).", "optB88-vdW single point on a slab, with a search for lower electronic states, 2 runs (84 to 91 atoms): 23 to 38 s each on 16 vCPUs (AMD EPYC).", "RPBE single point on a slab, with a search for lower electronic states, 2 runs (84 to 91 atoms): 21 to 34 s each on 16 vCPUs (AMD EPYC).", "rev-vdW-DF2 force constants of an adsorbate by finite differences in the DFT code, 2 runs (91 atoms): 326 to 688 s each on 16 vCPUs (AMD EPYC, Intel Xeon)."]}